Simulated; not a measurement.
{"series": "Core levels after a step on bare Pd(111): HY dissociates at a bond to H", "what_changes": "the molecule HY", "about": "These values are gathered from the members' own records, and the series may have further members that aren't given here. A pair of members is compared in the methods that have both. The methods disagree on it if two put it in opposite orders, each by more than any stated margin, and it's otherwise too close to tell if one is within that margin. Signs are counted likewise. A percentage is null where the mean size is within the margin. Agreement between methods doesn't show that they're right.", "quantities": [{"quantity": "shift from the substrate's own line, of a surface atom that the species has changed, in eV", "methods_and_checks": ["Plane-wave PAW DFT in VASP 6.6.1, as the difference of total energies with and without a core hole, corrected on a surface for the hole's periodic images. Each functional takes the same structure, which r²SCAN+rVV10 in our DFT code relaxed, mostly from a learned potential's proposal. Each element's binding energies are tied to one measured line, so the functionals' agreement on their size shows little, and it's their changes between members that test them. The runs have a frozen core, and on our test molecules r²SCAN's 2p shifts of Al, Si, P and S were on average 6 to 7% larger than all-electron PySCF's, by up to 0.6 eV, and some metals' were off by as large a share or more. A small shift whose initial- and final-state parts nearly cancel can be off by a larger one. A member with unlike atoms of an element gives the sort that its note names. Unless the quantity names an element, that atom can be of another element from one member to the next, as the one that binds comes first. Outside metals each face has its own zero, its vacuum level, so a change of binding energy between faces includes that of their potentials, and spectra wouldn't show it as it stands. Members can differ in their site and coverage, and their own records have the known errors."], "members": [{"member": "H₂O", "note": "3d5/2 of surface Pd bonded to 9 Pd, and to O of the species", "r²SCAN": -0.12, "RPBE": -0.14, "PBEsol": -0.14}, {"member": "NH₃", "note": "3d5/2 of surface Pd bonded to 9 Pd, and to N of the species", "r²SCAN": 0.42, "RPBE": 0.37, "PBEsol": 0.37}, {"member": "N₂H₄", "note": "3d5/2 of surface Pd bonded to 9 Pd, and to N of the species; its own record has a doubt", "r²SCAN": 0.48, "RPBE": 0.42, "PBEsol": 0.42}], "agreement": {"margin": 0.1, "all methods": {"on_each_member's_sign": {"agree": 3, "disagree": 0}, "on_each_pair's_order": {"agree": 2, "disagree": 0, "too_close_to_tell": 1}}, "RPBE against r²SCAN": {"on_each_member's_sign": {"agree": 3, "disagree": 0}, "on_each_pair's_order": {"agree": 2, "disagree": 0, "too_close_to_tell": 1}, "mean_difference": -0.0433, "mean_absolute_difference_as_percent_of_the_mean_size": 12.7, "mean_absolute_difference_in_changes_between_members_as_percent_of_their_mean_size": 6.7}, "PBEsol against r²SCAN": {"on_each_member's_sign": {"agree": 3, "disagree": 0}, "on_each_pair's_order": {"agree": 2, "disagree": 0, "too_close_to_tell": 1}, "mean_difference": -0.0433, "mean_absolute_difference_as_percent_of_the_mean_size": 12.7, "mean_absolute_difference_in_changes_between_members_as_percent_of_their_mean_size": 6.7}}}, {"quantity": "N 1s binding energy from the Fermi level, in eV", "methods_and_checks": ["Plane-wave PAW DFT in VASP 6.6.1, as the difference of total energies with and without a core hole, corrected on a surface for the hole's periodic images. Each functional takes the same structure, which r²SCAN+rVV10 in our DFT code relaxed, mostly from a learned potential's proposal. Each element's binding energies are tied to one measured line, so the functionals' agreement on their size shows little, and it's their changes between members that test them. The runs have a frozen core, and on our test molecules r²SCAN's 2p shifts of Al, Si, P and S were on average 6 to 7% larger than all-electron PySCF's, by up to 0.6 eV, and some metals' were off by as large a share or more. A small shift whose initial- and final-state parts nearly cancel can be off by a larger one. A member with unlike atoms of an element gives the sort that its note names. Unless the quantity names an element, that atom can be of another element from one member to the next, as the one that binds comes first. Outside metals each face has its own zero, its vacuum level, so a change of binding energy between faces includes that of their potentials, and spectra wouldn't show it as it stands. Members can differ in their site and coverage, and their own records have the known errors."], "members": [{"member": "NH₃", "note": "1s of N in NH2, bonded to 2 H, and to 2 Pd of the surface", "r²SCAN": 397.73, "RPBE": 397.8, "PBEsol": 397.88}, {"member": "N₂H₄", "note": "1s of N in H3N2, bonded to H and N, and to Pd of the surface; its own record has a doubt", "r²SCAN": 398.03, "RPBE": 398.08, "PBEsol": 398.17}], "agreement": {"margin": 0.1, "all methods": {"on_each_member's_sign": {"agree": 2, "disagree": 0}, "on_each_pair's_order": {"agree": 1, "disagree": 0}}, "RPBE against r²SCAN": {"on_each_member's_sign": {"agree": 2, "disagree": 0}, "on_each_pair's_order": {"agree": 1, "disagree": 0}, "mean_difference": 0.06, "mean_absolute_difference_as_percent_of_the_mean_size": 0.0, "mean_absolute_difference_in_changes_between_members_as_percent_of_their_mean_size": 6.7}, "PBEsol against r²SCAN": {"on_each_member's_sign": {"agree": 2, "disagree": 0}, "on_each_pair's_order": {"agree": 1, "disagree": 0}, "mean_difference": 0.145, "mean_absolute_difference_as_percent_of_the_mean_size": 0.0, "mean_absolute_difference_in_changes_between_members_as_percent_of_their_mean_size": 3.3}}}]}